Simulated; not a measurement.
{"material": "amorphous Zn₅₄Ge₂₀Sn₁₈In₈ oxide", "family": "amorphous oxide semiconductors", "design": {"base": "Zn", "second": "In", "second_percent": 8, "third": "Sn", "third_percent": 18, "fourth": "Ge", "fourth_percent": 20}, "nominal_atomic_percent": {"Ge": 8.26, "In": 3.31, "O": 58.68, "Sn": 7.44, "Zn": 22.31}, "method": "One cell of this glass, which learned potentials quenched from the melt and DFT then relaxed. One cell's values scatter about the glass's. Springs kept the hot anions from pairing. So fast a quench leaves more disorder than a real glass has, and the composition may really crystallise or unmix. VASP then calculated the cells in r²SCAN+rVV10 at one k-point, without spin. A cell counts as relaxed if no force is over 0.15 eV/Å. A learned potential proposes how the ions follow a strain or a field, and directions in which it slides are pinned. That can leave one cell's modulus a fifth too high. The moduli are Voigt's averages, an upper bound. Neighbours are counted within 1.32 times the cation's usual distance to its three nearest anions, and their means are over the cations. The mean bond length averages each kind of bond's median. The formation energy is from the elements' crystals and molecules, whose runs had their own cutoff and k-meshes, with no correction. The electrons' responses are plain r²SCAN's. ε∞ is from our DFT code, by perturbation theory on a 3×3×3 mesh, with the cells as VASP had relaxed them. The ions' part of κ is VASP's, with Born charges from a finite field at one k-point. The spectrum is VASP's, of independent electrons on a 3×3×3 mesh, with the empty bands raised by HSE06's shift. Tauc's line is fitted where α is 30,000 to 200,000 per cm, and no gap is given where it ends well below the cells' lowest transitions. The index is at 633 nm, from our DFT code's ε∞, with that spectrum's dispersion.", "check_against_measurements": {"summary": "Against measurements on dense films and bulk glasses of oxides and oxynitrides, this method's mean error, and its root-mean-square error in a change, were: density 1% low and 5% (45 cases); Young's modulus 18% low and 21% (29 cases); index 1% high and 3% (34 cases); dielectric constant κ 3% low and 37% (76 cases); Tauc gap 13% low and 23% (31 cases, and 1 with no value). Over amorphous materials of all sorts, they were 1% high and 2% for 50 bond lengths, and 1% high and 13% for 53 coordination numbers. No formation energy or thermal conductivity was compared. Those cases had ε∞ from VASP's finite field at one k-point, so the index and κ with our DFT code's ε∞ haven't been compared with measurements.", "properties": {"density": {"bar": "met", "least_change_taken_as_resolved": "12%"}, "Young's modulus": {"bar": "missed, with an error in a change of 21% (23% among films), against a bar of 11% and 64% for predicting no change", "least_change_taken_as_resolved": "26%"}, "refractive index": {"bar": "missed, with an error in a change of 4.1% among films, against a bar of 3.5% and 19% for predicting no change", "least_change_taken_as_resolved": "7%"}, "dielectric constant κ": {"bar": "missed, with an error in a change of 37% (45% among films), against a bar of 15% and 90% for predicting no change", "least_change_taken_as_resolved": "57%"}, "mean bond length": {"bar": "missed, with an error in a change of 2.7% among films, against a bar of 2% and 22% for predicting no change", "least_change_taken_as_resolved": "4%"}, "mean coordination number": {"bar": "missed, with an error in a change of 13% (15% among films), against a bar of 10% and 69% for predicting no change", "least_change_taken_as_resolved": "17%"}}}, "atoms_in_the_cell": {"Ge": 8, "In": 4, "O": 58, "Sn": 7, "Zn": 22}, "density_g_per_cm3": 5.849, "youngs_modulus_gpa": 110.584, "mean_coordination": 4.878, "mean_bond_length_angstrom": 1.997, "formation_energy_ev_per_atom": -1.705, "static_dielectric_constant": 12.808, "refractive_index": 2.046, "bulk_modulus_gpa": 116.881, "shear_modulus_gpa": 41.192, "electronic_dielectric_constant": 4.01, "hse06_gap_between_levels_at_gamma_ev": 2.679, "failures": [], "structure_from_the_learned_potential": {"cubic_cell_side_angstrom": 10.655, "positions_angstrom": {"Ge": [[10.54, 10.126, 7.244], [1.151, 4.537, 4.513], [5.133, 0.641, 1.712], [2.307, 5.92, 8.607], [1.744, 5.294, 1.282], [7.418, 2.81, 0.678], [9.596, 7.018, 1.621], [2.893, 8.205, 1.298]], "In": [[4.644, 4.476, 0.189], [9.121, 8.837, 4.519], [0.462, 10.342, 1.699], [2.434, 2.288, 1.011]], "O": [[2.418, 6.759, 2.2], [6.418, 4.276, 6.918], [0.877, 3.774, 0.422], [0.466, 5.796, 5.504], [1.015, 1.704, 2.45], [0.673, 4.739, 2.815], [2.372, 9.574, 2.306], [10.065, 10.505, 3.564], [5.088, 10.117, 3.013], [8.943, 8.041, 9.135], [4.4, 0.079, 0.155], [10.047, 8.572, 0.948], [0.991, 9.352, 8.362], [6.407, 0.16, 8.981], [10.467, 8.724, 6.157], [7.858, 4.583, 4.556], [2.644, 7.198, 7.49], [5.488, 6.486, 3.161], [8.919, 2.968, 10.167], [2.932, 1.016, 4.741], [9.689, 7.106, 3.343], [4.104, 1.918, 2.207], [0.389, 3.06, 4.999], [0.374, 2.999, 8.483], [8.518, 5.268, 8.909], [6.355, 4.104, 1.335], [4.919, 6.416, 6.032], [7.391, 1.301, 4.164], [4.693, 9.56, 5.67], [8.119, 6.282, 1.041], [1.944, 8.561, 10.519], [0.139, 6.098, 0.634], [9.376, 0.133, 8.418], [0.546, 6.01, 8.686], [7.87, 9.863, 6.184], [8.316, 2.433, 6.913], [3.061, 4.52, 7.838], [6.765, 1.139, 1.282], [3.172, 1.06, 8.12], [7.324, 9.086, 3.519], [2.769, 5.797, 10.323], [3.993, 9.157, 8.595], [5.643, 5.684, 9.497], [6.378, 7.898, 8.377], [8.543, 2.857, 2.112], [5.413, 3.629, 4.305], [8.221, 7.135, 5.793], [3.148, 4.27, 1.718], [7.012, 8.575, 0.358], [0.462, 0.812, 6.336], [1.377, 0.765, 10.485], [2.907, 4.57, 4.583], [4.579, 8.13, 0.852], [3.637, 2.804, 10.018], [9.37, 0.451, 0.73], [2.742, 7.884, 4.719], [5.808, 1.293, 6.222], [6.399, 2.879, 9.796]], "Sn": [[10.22, 4.504, 9.671], [7.404, 6.719, 9.812], [2.497, 10.204, 9.347], [5.546, 9.202, 9.798], [3.869, 6.322, 4.264], [6.378, 10.339, 4.838], [6.907, 2.876, 5.42]], "Zn": [[7.521, 3.621, 8.401], [7.579, 0.649, 7.549], [3.857, 2.611, 4.039], [3.933, 0.667, 6.409], [4.903, 5.135, 7.666], [6.538, 4.75, 3.082], [5.046, 1.541, 9.334], [9.31, 5.821, 4.838], [10.376, 3.137, 2.103], [8.636, 9.605, 10.436], [0.917, 1.147, 4.41], [10.246, 2.542, 6.72], [6.119, 8.183, 2.248], [1.339, 7.483, 6.052], [6.777, 5.912, 5.76], [10.14, 1.403, 9.797], [4.409, 8.091, 6.974], [2.347, 2.81, 8.49], [8.051, 8.257, 7.35], [3.303, 9.752, 4.078], [8.513, 0.894, 2.614], [0.207, 7.86, 9.627]]}}, "structure_relaxed_by_dft": {"cubic_cell_side_angstrom": 10.636, "positions_angstrom": {"Ge": [[10.51, 10.109, 7.233], [1.147, 4.532, 4.513], [5.112, 0.63, 1.707], [2.308, 5.913, 8.593], [1.735, 5.28, 1.294], [7.399, 2.798, 0.668], [9.575, 7.009, 1.613], [2.886, 8.188, 1.301]], "In": [[4.623, 4.481, 0.191], [9.111, 8.81, 4.506], [0.452, 10.327, 1.698], [2.423, 2.283, 1.014]], "O": [[2.407, 6.744, 2.209], [6.409, 4.264, 6.906], [0.876, 3.763, 0.429], [0.469, 5.786, 5.52], [1.008, 1.7, 2.45], [0.662, 4.738, 2.816], [2.359, 9.561, 2.307], [10.053, 10.477, 3.568], [5.074, 10.09, 3.015], [8.921, 8.019, 9.108], [4.364, 0.07, 0.152], [10.028, 8.565, 0.936], [0.992, 9.336, 8.345], [6.405, 0.155, 8.988], [10.458, 8.709, 6.137], [7.854, 4.566, 4.543], [2.663, 7.192, 7.483], [5.491, 6.476, 3.146], [8.904, 2.979, 10.156], [2.925, 1.014, 4.736], [9.683, 7.087, 3.337], [4.095, 1.917, 2.204], [0.376, 3.053, 4.988], [0.369, 3.008, 8.472], [8.504, 5.264, 8.881], [6.333, 4.095, 1.316], [4.917, 6.397, 6.016], [7.356, 1.305, 4.143], [4.698, 9.54, 5.664], [8.098, 6.259, 1.034], [1.943, 8.541, 10.497], [0.134, 6.084, 0.622], [9.349, 0.127, 8.424], [0.545, 6.0, 8.658], [7.867, 9.856, 6.166], [8.306, 2.425, 6.895], [3.051, 4.506, 7.819], [6.746, 1.121, 1.269], [3.177, 1.063, 8.113], [7.327, 9.083, 3.495], [2.764, 5.788, 10.314], [3.987, 9.146, 8.574], [5.625, 5.681, 9.479], [6.348, 7.885, 8.342], [8.509, 2.855, 2.117], [5.404, 3.631, 4.294], [8.208, 7.128, 5.772], [3.145, 4.258, 1.736], [7.008, 8.559, 0.353], [0.474, 0.821, 6.346], [1.368, 0.764, 10.465], [2.905, 4.548, 4.577], [4.577, 8.106, 0.85], [3.628, 2.809, 10.007], [9.35, 0.46, 0.731], [2.746, 7.864, 4.704], [5.804, 1.295, 6.229], [6.391, 2.854, 9.757]], "Sn": [[10.203, 4.51, 9.662], [7.385, 6.704, 9.784], [2.495, 10.185, 9.336], [5.532, 9.182, 9.784], [3.876, 6.299, 4.254], [6.368, 10.322, 4.823], [6.893, 2.873, 5.409]], "Zn": [[7.522, 3.609, 8.381], [7.551, 0.655, 7.542], [3.832, 2.626, 4.026], [3.928, 0.67, 6.401], [4.89, 5.116, 7.648], [6.548, 4.735, 3.06], [5.025, 1.541, 9.3], [9.299, 5.796, 4.835], [10.341, 3.131, 2.114], [8.618, 9.611, 10.382], [0.909, 1.136, 4.41], [10.231, 2.555, 6.712], [6.127, 8.16, 2.239], [1.352, 7.478, 6.053], [6.772, 5.895, 5.752], [10.125, 1.418, 9.781], [4.446, 8.073, 6.976], [2.335, 2.803, 8.486], [8.035, 8.247, 7.33], [3.291, 9.735, 4.077], [8.484, 0.877, 2.601], [0.21, 7.844, 9.601]]}}, "run_times": ["r²SCAN response to a field in our DFT code, 4 runs (99 to 102 atoms): 27 to 30 s each on one H100."]}